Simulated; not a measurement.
{"formula": "Ba2Mg12Zn7", "space_group": "P-6", "property": "plasma frequency and Fermi velocity", "method": {"name": "r²SCAN", "program": "The DFT code and BoltzTraP2 26.3.1", "known_error": "In our tests on 28 metals, its plasma frequencies missed the measured ones by 13% in the median and were mostly too high, most of all in the magnets Fe and FeSn, at 1.7 and 2.6 times the measured."}, "notes": ["BoltzTraP2 interpolated the bands from 1029 irreducible k-points. The sums over the Fermi surface are at 300 K, without spin–orbit coupling. The plasma frequency is Drude's, unscreened. All electrons are taken to have one mean free path λ, which isn't calculated. Correlations that make electrons heavier are left out."], "values": {"plasma_frequency_eV": 3.85, "rms_fermi_velocity_1e5_m_per_s": 5.74, "resistivity_times_mean_free_path_1e-16_ohm_m2": 20.3, "lowest_plasma_frequency_eV": 3.01, "highest_plasma_frequency_eV": 5.12, "resistivity_times_mean_free_path_along_best_axis_1e-16_ohm_m2": 11.8, "resistivity_times_mean_free_path_along_worst_axis_1e-16_ohm_m2": 32.0}, "structure": {"cell": {"a": 11.099, "c": 4.492}, "sites": [["Ba", "1a", 0, 0, 0], ["Ba", "1d", "1/3", "2/3", 0.5], ["Mg", "3j", 0.1033, 0.3818, 0], ["Mg", "3j", 0.3873, 0.2028, 0], ["Mg", "3k", 0.0408, 0.7544, 0.5], ["Mg", "3k", 0.5515, 0.1227, 0.5], ["Zn", "1e", "2/3", "1/3", 0], ["Zn", "3j", 0.0608, 0.6058, 0], ["Zn", "3k", 0.2583, 0.0363, 0.5]], "relaxed_in": "r²SCAN", "starting_structure": "a calculated one from the Alexandria database"}, "ground_state": {"method": "r²SCAN", "program": "dft", "energy_above_hull_meV_per_atom": 40, "magnetic_order": "none"}, "notes_on_the_results": {"notes": ["The plasma frequency is 3.01 eV in the ab plane and 5.12 along c, with a root mean square of 3.85. On their own k-mesh, these sums have 0.39 states per eV and atom at the Fermi level.", "The resistivity times λ is 32.0 × 10⁻¹⁶ Ω m² in the ab plane and 11.8 along c, with a harmonic mean of 20.3."]}, "run_times": {"this_property": ["r²SCAN single point with band energies, 9 runs (21 atoms, 144 k-points): from 16 s (bands at 30 k-points) to 2.2 min (bands at 1,029 k-points) on 16 vCPUs (AMD EPYC), summing to 9.6 min.", "BoltzTraP2, band interpolation and Boltzmann transport, 5 runs (21 atoms, 15 bands): from 3 s (30 irreducible k-points) to 10 s (1,029 irreducible k-points) on 4 vCPUs (Intel Xeon), summing to 26 s.", "Together these used 2.6 vCPU-hours."]}}